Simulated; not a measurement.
{"formula": "ScTi5In2", "space_group": "Amm2", "property": "plasma frequency and Fermi velocity", "method": {"name": "r²SCAN", "program": "The DFT code and BoltzTraP2 26.3.1", "known_error": "In our tests on 28 metals, its plasma frequencies missed the measured ones by 13% in the median and were mostly too high, most of all in the magnets Fe and FeSn, at 1.7 and 2.6 times the measured."}, "notes": ["BoltzTraP2 interpolated the bands from 218 irreducible k-points. The sums over the Fermi surface are at 300 K, without spin–orbit coupling. The plasma frequency is Drude's, unscreened. All electrons are taken to have one mean free path λ, which isn't calculated. Correlations that make electrons heavier are left out.", "These are the figures of the magnetic order that is given, and can change much with that order.", "The remaining notes are on the crystal's structure and ground state.", "r²SCAN can give a metal moments that are too large, or that the real one lacks, and can choose the wrong order."], "values": {"plasma_frequency_eV": 2.15, "rms_fermi_velocity_1e5_m_per_s": 2.38, "resistivity_times_mean_free_path_1e-16_ohm_m2": 27.4, "lowest_plasma_frequency_eV": 1.94, "highest_plasma_frequency_eV": 2.27, "resistivity_times_mean_free_path_along_best_axis_1e-16_ohm_m2": 25.2, "resistivity_times_mean_free_path_along_worst_axis_1e-16_ohm_m2": 32.6, "spin_polarisation_of_current_percent": -22}, "structure": {"cell": {"a": 4.876, "b": 5.913, "c": 10.791}, "sites": [["Sc", "2a", 0, 0, 0], ["Ti", "2b", 0.5, 0, 0.3562], ["Ti", "4d", 0, 0.237, 0.2518], ["Ti", "4e", 0.5, 0.2594, 0.611], ["In", "2a", 0, 0, 0.5122], ["In", "2b", 0.5, 0, 0.8462]], "relaxed_in": "r²SCAN", "starting_structure": "a calculated one from the Open Quantum Materials Database"}, "ground_state": {"method": "r²SCAN", "program": "dft", "energy_above_hull_meV_per_atom": 39, "magnetic_order": "ferromagnetic"}, "notes_on_the_results": {"notes": ["The plasma frequency is 2.27 eV along a, 2.23 along c and 1.94 along b, with a root mean square of 2.15.", "The resistivity times λ is 25.2 × 10⁻¹⁶ Ω m² along a, 25.5 along c and 32.6 along b, with a harmonic mean of 27.4.", "The mean plasma frequency is 1.34 eV for the majority spin and 1.68 eV for the minority spin, which add in squares. In these sums the two spins have 0.31 and 0.29 states per eV and atom, with root-mean-square velocities of 2.08 and 2.67 × 10⁵ m/s. With one relaxation time, the current's spin polarisation is 22%, in favour of the minority spin.", "The remaining notes are on the crystal's structure and ground state.", "The search of magnetic orders also led to another form, with space group Pm and 19.34 Å³ per atom, which is 8 meV per atom lower, and which the energy above the hull doesn't count."]}, "run_times": {"this_property": ["r²SCAN single point with band energies, 3 runs (8 atoms, 576 k-points, spin-polarised): from 36 s (bands at 92 k-points) to 50 s (bands at 320 k-points) on 16 vCPUs (AMD EPYC), summing to 2.0 min.", "BoltzTraP2, band interpolation and Boltzmann transport, 2 runs (8 atoms): 5 s (12 bands, 92 irreducible k-points) and 5 s (13 bands, 218 irreducible k-points) on 4 vCPUs (AMD EPYC).", "Together these used 33 vCPU-minutes."]}}